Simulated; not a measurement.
{"formula": "Ag2MgGeS4", "space_group": "Pmn2_1", "property": "piezoelectric response", "method": {"name": "r²SCAN, from the Berry phases and stresses of strained cells, the Born charges and the vibrations at Γ, at 0 K", "program": "dft", "known_error": "In our tests of r²SCAN on three crystals like wurtzite, d₃₃ was 2 to 20% from the measured one, and a soft crystal's coefficients, or those whose electrons' and atoms' parts largely cancel, can be much further off."}, "notes": ["The coefficients are the independent ones of one domain, in Voigt's notation, with x along a and y in the plane of a and b. e is for a held strain, and d for a free crystal. Both change sign in the inverted crystal.", "The remaining notes are on the crystal's structure and ground state.", "r²SCAN puts Cu's and Ag's filled d levels too high, so such a compound's gap is typically 0.6 to 1.1 eV too narrow, and can close."], "values": {"largest_longitudinal_e_C_per_m2": 0.39, "largest_longitudinal_d_pC_per_N": 7.5, "largest_shear_d_pC_per_N": 15.1, "size_of_hydrostatic_d_pC_per_N": 0.5, "largest_longitudinal_g_mV_m_per_N": 98.2, "largest_thickness_coupling_k2_percent": 2.0, "largest_shear_thickness_coupling_k2_percent": 4.7, "largest_clamped_film_e31f_C_per_m2": 0.4, "largest_harvesting_figure_GPa": 2.2, "e_C_per_m2": {"e15": -0.14, "e24": -0.21, "e31": -0.17, "e32": -0.19, "e33": 0.39}, "d_pC_per_N": {"d15": -9.2, "d24": -15.1, "d31": -2.8, "d32": -5.2, "d33": 7.5}, "elastic_constants_GPa": {"C11": 77.9, "C12": 46.4, "C13": 38.2, "C22": 83.2, "C23": 49.2, "C33": 99.6, "C44": 13.8, "C55": 15.0, "C66": 13.3}}, "structure": {"cell": {"a": 7.688, "b": 7.071, "c": 6.581}, "sites": [["Ag", "4b", 0.2413, 0.174, 0], ["Mg", "2a", 0, 0.3541, 0.4787], ["Ge", "2a", 0, 0.6713, 0.9849], ["S", "2a", 0, 0.3826, 0.8527], ["S", "2a", 0, 0.6659, 0.3224], ["S", "4b", 0.2366, 0.8291, 0.8824]], "relaxed_in": "r²SCAN", "starting_structure": "a calculated one from the Alexandria database"}, "ground_state": {"method": "r²SCAN", "program": "dft", "energy_above_hull_meV_per_atom": 8, "magnetic_order": "none"}, "notes_on_the_results": {"notes": ["The longitudinal e is largest in size along c, at +0.39 C/m². Of that, −0.51 comes from the electrons with the atoms held, and +0.90 from the atoms' shifts.", "A plate's most nearly longitudinal thickness vibration has a coupling k² of up to 2.0%, with the plate's normal along c. Along it, the static permittivity with the cell held is 8.1, and the stiffness against stretching is 100 GPa. A shear thickness vibration's k² is up to 4.7%, with the normal along (x, y, z) = (0.00, 0.52, 0.86). Its motion is along (x, y, z) = (0.00, 0.90, −0.43), with an e of 0.26 C/m² in size and a stiffness at zero field of 18.9 GPa. The static permittivity along that normal is 8.0.", "In a film that its substrate holds in the plane, the transverse coefficient e₃₁,f, which is the charge on its faces for a stretch in the plane, is up to 0.40 C/m² in size, with the film's normal along (x, y, z) = (0.00, 0.90, 0.43). With that normal, e₃₁,f is +0.40 C/m² for a stretch along (x, y, z) = (0.00, −0.43, 0.90), against +0.02 for one across that. Of the +0.40, −0.55 comes from the electrons with the atoms held, and +0.95 from the atoms' shifts. The harvesting figure e₃₁,f²/ε is up to 2.2 GPa, with the normal along (x, y, z) = (0.00, 0.90, 0.43), where the film's relative permittivity is 7.9.", "In size, the largest longitudinal d is 7.5 pC/N, along c. The largest voltage coefficient g of a plate with electrodes on its faces, which is d over the free crystal's permittivity, both along its normal, is 98.2 mV m/N, along c. The largest shear coefficient of any cut is 15.1 pC/N in size, with the field along b, and the shear in a plane that contains the field. The hydrostatic coefficient, which is the polarisation that an equal pressure on all sides gives, is 0.5 pC/N in size. For a field along the polar axis, in whichever sense gives the larger result, the least of the three principal strain coefficients is −5.2 pC/N."]}, "run_times": {"this_property": ["r²SCAN DFPT Γ-point phonons, permittivity and Born charges with their ground state (16 atoms, 48 k-points, further k-points of its own for the field's response): 1.7 min on 16 vCPUs (AMD EPYC).", "r²SCAN single point with Berry-phase polarisation (16 atoms, 5×5×5 k-mesh): 36 s on 4 vCPUs (AMD EPYC).", "r²SCAN single point with Berry-phase polarisation, 6 runs (16 atoms, 5×5×5 k-mesh): 14 to 16 s each on 16 vCPUs (AMD EPYC), summing to 90 s.", "Together these used 54 vCPU-minutes."]}}